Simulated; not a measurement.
{"formula": "HfC", "space_group": "Fm-3m", "property": "Bader charges", "method": {"name": "r²SCAN, with Bader's analysis of the density", "program": "our DFT code", "known_error": "In our tests on over 100 crystals, our DFT code's and VASP's mean charges of an element differed by 0.01 e in the median, and by about 0.3 e at most, in perchlorates, where our DFT code's match a calculation with all the electrons."}, "notes": ["A Bader charge is not an oxidation state: in a salt it's usually smaller, and in an alloy it also counts how the atoms share the space.", "Our own script averages the atoms' charges, and gives any maximum of the density on a bond between two like atoms of a non-metal or metalloid to those atoms.", "Electrons between the atoms, as in an electride, count as an atom's unless the density has a maximum there.", "The values leave out spin–orbit coupling."], "values": {"mean_charges_e": {"Hf": 2.07, "C": -2.07}, "mean_basin_volumes_Å3": {"Hf": 11.1, "C": 13.9}}, "structure": {"cell": {"a": 4.641}, "sites": [["Hf", "4a", 0, 0, 0], ["C", "4b", 0.5, 0.5, 0.5]], "relaxed_in": "r²SCAN", "starting_structure": "a calculated one from the Materials Project"}, "ground_state": {"method": "r²SCAN", "program": "our DFT code", "energy_above_hull_meV_per_atom": 0, "magnetic_order": "none"}, "run_times": {"this_property": ["Our DFT code, r²SCAN single point with Bader charges (2 atoms, 20×20×20 k-mesh): 4 s on 4 vCPUs (AMD EPYC)."]}}